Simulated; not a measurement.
{"material": "amorphous B₀.₉Mg₀.₁O₀.₈₈N₀.₃₈ on Ge", "family": "amorphous insulators on silicon, germanium and other cubic channels", "design": {"channel": "Ge", "host": "B", "guest": "Mg", "share": 0.1, "nitrogen": 0.3}, "what": "one cell of amorphous B₀.₉Mg₀.₁O₀.₈₈N₀.₃₈", "formula": "Mg6B55N23O54", "method": "Quenched from the melt with the learned potential PET-MAD, which also gave the vibrations, and relaxed with its cell in r²SCAN (our DFT code). The gap with vibrations is from one snapshot, so its difference from the gap at rest is noisy. A gap is at Γ. It passes over one filled level for every 20 anions, and up to as many empty ones that are spread over fewer than ten atoms. The optical permittivity is from r²SCAN in VASP.", "check_against_measurements": {"summary": "This method failed its check, against internal photoemission from one group on 12 channels and photoemission from seven groups on silicon. Between channels, a change in the insulator's conduction edge over the channel's valence edge was 0.68 eV off (root mean square), where 0.5 was allowed and predicting no change gives 0.70. A change of insulator was 0.69 eV off for electrons, against 0.64, and 0.87 for holes, against 0.92. Without silica, both were about twice as far off as predicting no change. Against internal photoemission, the conduction edges of insulators other than silica lay 0.5 eV too low on silicon, on average, and 0.5 eV too high on germanium. Barriers for holes were 0.7 eV too high on average, and Al₂O₃'s and HfO₂'s on silicon 0.9 to 2.3 eV too high. Nine of the alloy channels weren't compared, SiGe among them. The channel's gap, which the barrier for electrons subtracts, is unchecked, as are the density, the permittivity and the bonds.", "properties": {}}, "caveats": ["By our own rule, a cell is partly crystallised if its cations' strongest Bragg peak is over half a perfect crystal's. Glassy ones have 0.15 to 0.4 of it, and some lie between.", "The hybrid's gaps of these glasses can miss those of real films by about 2 eV either way. Silica's is 9.9 eV against a measured 8.9 (Afanas'ev and Stesmans, 2000)."], "quench_ps": 13.8, "partly_crystallised": false, "density_g_cm3": 1.792, "optical_permittivity_zz": 2.351, "gap_ev": {"r2scan": 4.497, "hse06": 5.452, "dielectric_dependent_pbe0": 7.864, "dielectric_dependent_pbe0_with_vibrations": 7.183}, "cations": {"B": {"anions_around": 2.945, "median_bond_angstrom": 1.388}, "Mg": {"anions_around": 4.5, "median_bond_angstrom": 2.026}}, "largest_force_left_ev_angstrom": 0.024, "structure_from_learned_potential": {"lattice_angstrom": [[12.171, 0.0, 0.0], [0.0, 12.171, 0.0], [0.0, 0.0, 12.171]], "sites_fractional": [["O", 0.028, 0.2838, 0.0218], ["B", 0.0491, 0.1754, 0.0598], ["O", 0.3796, 0.0236, 0.6149], ["O", 0.5742, 0.0095, 0.6221], ["O", 0.2129, 0.3206, 0.2743], ["B", 0.3716, 0.5804, 0.5674], ["B", 0.2726, 0.9845, 0.6126], ["B", 0.5154, 0.3483, 0.7341], ["B", 0.7891, 0.6035, 0.4397], ["O", 0.7572, 0.503, 0.4796], ["O", 0.538, 0.9342, 0.943], ["O", 0.6037, 0.7749, 0.026], ["O", 0.8394, 0.0307, 0.6283], ["B", 0.1057, 0.9861, 0.9997], ["O", 0.7885, 0.9706, 0.0064], ["N", 0.1544, 0.6949, 0.7246], ["N", 0.1946, 0.4865, 0.7527], ["O", 0.3419, 0.9701, 0.2273], ["B", 0.6343, 0.2337, 0.3401], ["O", 0.0336, 0.0542, 0.6645], ["B", 0.4559, 0.9825, 0.1978], ["B", 0.4673, 0.6521, 0.7344], ["B", 0.7772, 0.423, 0.1489], ["B", 0.8052, 0.3366, 0.3043], ["O", 0.04, 0.9505, 0.2894], ["N", 0.8677, 0.2524, 0.2424], ["B", 0.45, 0.5502, 0.1106], ["O", 0.43, 0.6131, 0.2083], ["O", 0.6919, 0.9973, 0.1699], ["B", 0.5479, 0.9035, 0.8354], ["B", 0.5184, 0.8138, 0.4103], ["B", 0.2691, 0.8985, 0.2462], ["O", 0.6942, 0.1318, 0.31], ["N", 0.196, 0.8212, 0.2658], ["O", 0.3988, 0.4567, 0.093], ["B", 0.0885, 0.0342, 0.5678], ["O", 0.9024, 0.1171, 0.7884], ["O", 0.6117, 0.2932, 0.7553], ["B", 0.0825, 0.7014, 0.8164], ["N", 0.5809, 0.6366, 0.7738], ["O", 0.9883, 0.7645, 0.8135], ["O", 0.5984, 0.4103, 0.5229], ["N", 0.3807, 0.691, 0.794], ["B", 0.8067, 0.935, 0.5809], ["Mg", 0.2697, 0.6513, 0.2677], ["O", 0.9833, 0.1284, 0.3535], ["B", 0.2085, 0.5877, 0.6992], ["O", 0.3647, 0.198, 0.2885], ["N", 0.8003, 0.2962, 0.8344], ["B", 0.6489, 0.7223, 0.728], ["B", 0.3599, 0.7171, 0.8959], ["N", 0.562, 0.2658, 0.2396], ["O", 0.1808, 0.6225, 0.1388], ["O", 0.507, 0.4584, 0.7657], ["O", 0.379, 0.3501, 0.928], ["N", 0.7192, 0.3238, 0.1216], ["B", 0.1999, 0.7902, 0.6816], ["O", 0.0036, 0.7651, 0.2436], ["B", 0.0644, 0.3453, 0.9393], ["N", 0.6996, 0.4672, 0.8159], ["B", 0.1211, 0.4375, 0.8234], ["N", 0.4935, 0.7306, 0.3513], ["B", 0.6111, 0.9529, 0.5346], ["O", 0.5307, 0.8993, 0.4708], ["B", 0.7331, 0.6623, 0.2394], ["B", 0.0784, 0.8474, 0.2687], ["Mg", 0.1765, 0.7394, 0.0329], ["B", 0.7609, 0.0397, 0.0935], ["N", 0.8362, 0.6691, 0.174], ["O", 0.1989, 0.0563, 0.5658], ["B", 0.9266, 0.0634, 0.6892], ["N", 0.5167, 0.0656, 0.2466], ["N", 0.0862, 0.0907, 0.9928], ["O", 0.4632, 0.6237, 0.6202], ["B", 0.5883, 0.6793, 0.0828], ["B", 0.8397, 0.8737, 0.014], ["O", 0.3954, 0.5203, 0.4772], ["N", 0.8231, 0.8036, 0.915], ["B", 0.8487, 0.2048, 0.8125], ["B", 0.9145, 0.7613, 0.1758], ["O", 0.4915, 0.8986, 0.1299], ["Mg", 0.6224, 0.5567, 0.5947], ["N", 0.7192, 0.3212, 0.3837], ["B", 0.3231, 0.4625, 0.41], ["O", 0.0294, 0.1577, 0.1701], ["B", 0.4712, 0.9913, 0.6673], ["Mg", 0.8408, 0.4563, 0.9012], ["B", 0.6887, 0.4075, 0.4571], ["B", 0.3084, 0.2858, 0.3217], ["B", 0.6356, 0.0645, 0.2451], ["N", 0.9968, 0.5782, 0.0773], ["O", 0.4282, 0.3077, 0.6775], ["O", 0.7989, 0.1428, 0.0864], ["N", 0.6231, 0.6667, 0.1965], ["B", 0.0225, 0.0259, 0.3715], ["O", 0.1415, 0.3245, 0.8555], ["O", 0.0969, 0.4616, 0.2103], ["O", 0.3302, 0.7461, 0.9907], ["O", 0.269, 0.5957, 0.6031], ["O", 0.7406, 0.6466, 0.3493], ["N", 0.7081, 0.7014, 0.6335], ["B", 0.8053, 0.7379, 0.5804], ["B", 0.699, 0.3509, 0.8014], ["O", 0.8564, 0.8382, 0.6033], ["B", 0.1839, 0.4312, 0.2777], ["B", 0.5189, 0.6688, 0.258], ["O", 0.1023, 0.6454, 0.9132], ["B", 0.7315, 0.825, 0.8586], ["Mg", 0.3095, 0.3607, 0.7912], ["O", 0.9043, 0.6176, 0.9072], ["B", 0.8832, 0.5817, 0.1107], ["O", 0.5333, 0.324, 0.0456], ["B", 0.0934, 0.554, 0.1465], ["N", 0.2429, 0.5082, 0.3437], ["O", 0.3499, 0.3495, 0.4109], ["N", 0.0284, 0.4571, 0.9029], ["O", 0.8538, 0.6723, 0.5017], ["O", 0.8106, 0.4982, 0.0695], ["O", 0.5359, 0.201, 0.4072], ["O", 0.5248, 0.5979, 0.0387], ["N", 0.6427, 0.8346, 0.7961], ["O", 0.4686, 0.942, 0.7681], ["B", 0.9622, 0.1816, 0.2544], ["B", 0.4351, 0.372, 0.0166], ["B", 0.014, 0.5699, 0.955], ["O", 0.8153, 0.4418, 0.2538], ["B", 0.5968, 0.3044, 0.1369], ["B", 0.7948, 0.236, 0.1509], ["O", 0.7173, 0.9354, 0.5103], ["Mg", 0.4744, 0.3025, 0.5159], ["O", 0.902, 0.8454, 0.1013], ["N", 0.2397, 0.8798, 0.6481], ["O", 0.1243, 0.8833, 0.0031], ["O", 0.0361, 0.9931, 0.4786], ["B", 0.6008, 0.5206, 0.7955], ["B", 0.906, 0.7238, 0.8763], ["B", 0.4814, 0.1838, 0.2931], ["B", 0.5456, 0.8718, 0.0366]]}, "structure_after_r2scan": {"lattice_angstrom": [[12.073, 0.08, 0.209], [0.08, 12.081, -0.67], [0.209, -0.67, 12.283]], "sites_fractional": [["O", 0.023, 0.2658, 0.0306], ["B", 0.0401, 0.1548, 0.0538], ["O", 0.4212, 0.9053, 0.5813], ["O", 0.6113, 0.9363, 0.6069], ["O", 0.1968, 0.3572, 0.2932], ["B", 0.391, 0.5898, 0.5866], ["B", 0.3054, 0.8999, 0.5903], ["B", 0.519, 0.3505, 0.7306], ["B", 0.7625, 0.6173, 0.4292], ["O", 0.7464, 0.5191, 0.4737], ["O", 0.5273, 0.9448, 0.9471], ["O", 0.5875, 0.7858, 0.0247], ["O", 0.9017, 0.0358, 0.5834], ["B", 0.0828, 0.9631, 0.9862], ["O", 0.7731, 0.9431, 0.9892], ["N", 0.1707, 0.6515, 0.739], ["N", 0.1967, 0.4465, 0.7666], ["O", 0.3107, 0.9993, 0.2303], ["B", 0.6217, 0.2466, 0.3305], ["O", 0.0877, 0.0394, 0.645], ["B", 0.4237, 0.0013, 0.1922], ["B", 0.4855, 0.6621, 0.7554], ["B", 0.7774, 0.4196, 0.154], ["B", 0.8005, 0.3376, 0.2996], ["O", 0.0032, 0.9696, 0.3326], ["N", 0.8622, 0.2452, 0.2346], ["B", 0.4467, 0.557, 0.1002], ["O", 0.4146, 0.6257, 0.1974], ["O", 0.6586, 0.9974, 0.1429], ["B", 0.5613, 0.9058, 0.8417], ["B", 0.5061, 0.8455, 0.3843], ["B", 0.2407, 0.9279, 0.2547], ["O", 0.6764, 0.1374, 0.2906], ["N", 0.1696, 0.8518, 0.2769], ["O", 0.4001, 0.4597, 0.0765], ["B", 0.1507, 0.0291, 0.5486], ["O", 0.944, 0.1278, 0.7557], ["O", 0.6133, 0.2891, 0.7445], ["B", 0.082, 0.6604, 0.82], ["N", 0.6003, 0.6394, 0.7882], ["O", 0.9816, 0.7047, 0.7985], ["O", 0.5915, 0.4275, 0.5273], ["N", 0.3988, 0.7073, 0.8188], ["B", 0.8418, 0.942, 0.5589], ["Mg", 0.2636, 0.6859, 0.2793], ["O", 0.9949, 0.1666, 0.3527], ["B", 0.2281, 0.5418, 0.7192], ["O", 0.3484, 0.2315, 0.2904], ["N", 0.7994, 0.2803, 0.8223], ["B", 0.6757, 0.7272, 0.7547], ["B", 0.3612, 0.7254, 0.9194], ["N", 0.5522, 0.2809, 0.2345], ["O", 0.1696, 0.6361, 0.1557], ["O", 0.5156, 0.4638, 0.7673], ["O", 0.3924, 0.3273, 0.9174], ["N", 0.7206, 0.3175, 0.1211], ["B", 0.2091, 0.7375, 0.6833], ["O", 0.9789, 0.7852, 0.2615], ["B", 0.0627, 0.3231, 0.9516], ["N", 0.7059, 0.46, 0.824], ["B", 0.1225, 0.406, 0.8393], ["N", 0.4389, 0.773, 0.3359], ["B", 0.6526, 0.9331, 0.5031], ["O", 0.585, 0.9114, 0.4131], ["B", 0.7059, 0.6766, 0.2442], ["B", 0.051, 0.871, 0.2908], ["Mg", 0.1601, 0.7302, 0.0412], ["B", 0.7368, 0.0308, 0.0748], ["N", 0.818, 0.6782, 0.1887], ["O", 0.2547, 0.9855, 0.545], ["B", 0.9787, 0.0645, 0.659], ["N", 0.4913, 0.0853, 0.2355], ["N", 0.0687, 0.068, 0.9738], ["O", 0.4803, 0.6406, 0.6384], ["B", 0.5777, 0.6962, 0.0816], ["B", 0.8407, 0.8513, 0.0227], ["O", 0.3939, 0.5788, 0.4762], ["N", 0.8338, 0.7817, 0.9228], ["B", 0.8665, 0.2006, 0.7867], ["B", 0.8929, 0.7729, 0.1944], ["O", 0.4557, 0.9093, 0.1229], ["Mg", 0.64, 0.5655, 0.6134], ["N", 0.7097, 0.3301, 0.3761], ["B", 0.3188, 0.5108, 0.4175], ["O", 0.0249, 0.1371, 0.1628], ["B", 0.5059, 0.9218, 0.6498], ["Mg", 0.8363, 0.4391, 0.9147], ["B", 0.6781, 0.4213, 0.4534], ["B", 0.2953, 0.3247, 0.3316], ["B", 0.6094, 0.0733, 0.2273], ["N", 0.9879, 0.5822, 0.0914], ["O", 0.4313, 0.3076, 0.6734], ["O", 0.7905, 0.1253, 0.0751], ["N", 0.6021, 0.7009, 0.1981], ["B", 0.0379, 0.0711, 0.3816], ["O", 0.1442, 0.2941, 0.8681], ["O", 0.0775, 0.494, 0.2397], ["O", 0.3161, 0.7453, 0.0134], ["O", 0.3127, 0.5355, 0.6407], ["O", 0.6973, 0.6421, 0.3463], ["N", 0.7391, 0.6977, 0.6595], ["B", 0.8092, 0.748, 0.5866], ["B", 0.7009, 0.3431, 0.7957], ["O", 0.8607, 0.8505, 0.6096], ["B", 0.169, 0.4698, 0.2991], ["B", 0.4896, 0.6987, 0.2496], ["O", 0.0966, 0.6236, 0.9217], ["B", 0.7488, 0.8548, 0.8948], ["Mg", 0.3103, 0.3254, 0.7925], ["O", 0.8999, 0.5918, 0.9212], ["B", 0.8715, 0.5856, 0.1242], ["O", 0.5382, 0.319, 0.0403], ["B", 0.0801, 0.5715, 0.1665], ["N", 0.2344, 0.5514, 0.3583], ["O", 0.3429, 0.395, 0.4181], ["N", 0.0283, 0.4332, 0.9202], ["O", 0.8264, 0.699, 0.4795], ["O", 0.802, 0.4962, 0.0811], ["O", 0.5209, 0.2252, 0.3984], ["O", 0.5271, 0.6021, 0.0359], ["N", 0.6657, 0.843, 0.8206], ["O", 0.4925, 0.9273, 0.7605], ["B", 0.9608, 0.1837, 0.2494], ["B", 0.4419, 0.3643, 0.0067], ["B", 0.0083, 0.5544, 0.969], ["O", 0.8188, 0.44, 0.2562], ["B", 0.5943, 0.3062, 0.133], ["B", 0.7909, 0.2259, 0.1441], ["O", 0.7609, 0.9467, 0.4823], ["Mg", 0.4614, 0.3297, 0.5158], ["O", 0.8774, 0.8539, 0.1229], ["N", 0.2493, 0.8122, 0.6296], ["O", 0.0929, 0.8597, 0.9942], ["O", 0.1146, 0.0752, 0.4604], ["B", 0.6114, 0.5216, 0.8036], ["B", 0.9015, 0.6889, 0.8765], ["B", 0.465, 0.2084, 0.2875], ["B", 0.5268, 0.8842, 0.0353]]}, "run_times": ["r²SCAN and HSE06 on the channel's crystal in our DFT code (8 atoms): 44 s on 16 vCPUs (Intel Xeon).", "melt, quench and vibrations of the glass with PET-MAD, 6 runs (138 atoms): 2,849 to 3,872 s each on 4 vCPUs (AMD EPYC).", "r²SCAN relaxation of the glass in our DFT code, 6 runs (138 atoms): 164 to 1,319 s each on 16 vCPUs (AMD EPYC, Intel Xeon).", "levels of the glass in our DFT code, once with HSE06 and twice with dielectric-dependent PBE0, 6 runs (138 atoms): 234 to 450 s each on 16 vCPUs (AMD EPYC).", "melt and quench of the insulator on the channel with PET-MAD, 10 runs (276 atoms): 718 to 1,959 s each on 16 vCPUs (AMD EPYC, Intel Xeon).", "r²SCAN relaxation of the stack in our DFT code, 10 runs (276 atoms): 259 to 540 s each on 16 vCPUs (AMD EPYC, Intel Xeon)."]}